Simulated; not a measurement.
{"material": "Mo in Cu", "family": "solutes and stacking faults in copper", "design": {"metal": "Cu", "solute": "Mo"}, "subject": "A solute's effect on the intrinsic stacking fault of an fcc metal", "method": "The DFT code: r²SCAN with PAW at 420 eV and Gaussian smearing of 0.2 eV, extrapolated to none. Periodic stacks of six close-packed layers of four atoms, with and without an intrinsic fault, have their atoms relaxed in a fixed cell, on a mesh of 15×15×5 k-points, or 17×17×6 in Cu. A solute's volume comes from the stress in a cube of 108 atoms, which the learned potential PET-OMat relaxes first. It has 6×6×6 k-points, or 3×3×3 where a solute off centre leaves too little symmetry, which moved three solutes' volumes by 0.3 to 0.8 Å³. Solutes from Ti to Co, Nb to Ru and Ta to Os are given a starting spin. If PET-OMat finds that a rattle lowers any stack with the solute, all four start from its rattled minima. Those stacks, and the ones with spin in Ag or Au, have 11×11×4 k-points, or 13×13×5 in Cu. Those with Fe or Co have 9×9×3, which moved their unrelaxed slopes by under 0.2 mJ/m². They are also relaxed from four random fillings of that atom's d shell, and the lowest state counts.", "check_against_measurements": {"summary": "Six pure metals' faults were compared with the medians of electron microscopy's values (among them Cockayne 1971, Stobbs 1971, Jenkins 1972, Carter 1977, Mills 1989 and Balk 2001), and the ratio between two of them was about 30% off. Five solutes' slopes were 1.6 mJ/m² off for each at.%, against 2.7 for predicting no change: Sn in Ag (Ruff 1967), and in Cu, where ours were all steeper, Al (Carter 1977 and others), Mn (Phil. Mag. A 56, 161, 1987), Zn (Howie 1961) and Ge (J. Phys. Soc. Japan 18 Suppl. II, 118, 1963), the last two being single alloys of 8 to 10 at.% that we set against other studies' pure Cu. A sixth, Mg in Al (Kritzinger 1967), whose measured change is within its own error, was missed by 36. Those slopes took the pure metal as the zero. After tests in thicker stacks the third layer replaced it, and the same five are then 0.95 mJ/m² off, which is no fresh test. Differences between solutes were tested only within Cu, while nothing checks a solute in Au or the added volume.", "properties": {"slope of the stacking-fault energy": {"bar": "missed, with an error of 1.6 mJ/m² on five solutes in Cu and Ag, which is just at the bar and beats the 2.7 of predicting no change, though counting an imprecise measurement in Al would make both about 15, and the slope's zero has since been changed", "least_change_taken_as_resolved": "2.4 mJ/m² per at.%"}}}, "limits": "All is at 0 K. The solute takes the place of a metal atom and lies at random, so it doesn't gather at the fault, and whether it would dissolve or precipitate isn't tested. Each solute has six images of itself two bond lengths away in its layer, with their spins parallel. The third layer is the slope's zero, which leaves out whatever the solute does from afar, as by swelling the lattice. For six solutes in Cu, five of them picked since their third layer lay far from the pure metal's value, stacks of twelve layers gave slopes within 1.0 mJ/m² of these with their own farthest layer as the zero, and within 2.6 with the pure metal as the zero. All four slopes that were checked in Cu were 0.4 to 1.2 mJ/m² too negative, so the sign of a slope smaller than that is unsure. Lower states are sought only in the stacks with Fe or Co, from four other starts, which may miss one. Any other cell with spin starts from one state.", "values": [{"property": "volume that one dissolved atom adds", "value": 5.629, "unit": "Å³"}, {"property": "stacking-fault energy of the pure metal", "value": 51.074, "unit": "mJ/m²"}, {"property": "slope of the stacking-fault energy", "value": 0.808, "unit": "mJ/m² per at.%"}], "report": "Cu is fcc here, with a = 3.577 Å and a bulk modulus of 163 GPa.\nIn the grain, Mo (in place of one Cu, 12 neighbours at 2.57 Å and the next at 3.58) changes the volume by +5.63 Å³, or +49% of one Cu atom's. The learned potential PET-OMat relaxed that cell, and r²SCAN relaxed it further.\nAt 0 K, the intrinsic stacking fault of pure Cu costs 51.1 mJ/m². With Mo as a quarter of the first, second or third layer from the fault, it costs 47.9, 49.4 or 43.6. In so thin a stack the solute's images can shift all three alike, so the third is taken as the zero. A random solution has the first two's differences from it on both sides of the fault, so each at.% changes the fault's energy by +0.81 mJ/m².\nMo started with a spin, and keeps 1.2 µB with no fault, and 1.1, 1.2 and 1.2 µB with one.", "cells": [{"cell": "clean grain", "dft_version": "0.2.0", "k_mesh": [6, 6, 6], "energy_eV": -716173.368090774, "stress_GPa": [[-0.0239, 0.0, -0.0], [0.0, -0.0239, -0.0], [-0.0, -0.0, -0.0239]], "total_site_moment_bohr_magnetons": 0.0, "start_made_by": "the ideal lattice", "start_angstrom": {"symbols": ["Cu", "Cu", "Cu", "Cu", "Cu", "Cu", "Cu", "Cu", "Cu", "Cu", "Cu", "Cu", "Cu", "Cu", "Cu", "Cu", "Cu", "Cu", "Cu", "Cu", "Cu", "Cu", "Cu", "Cu", "Cu", "Cu", "Cu", "Cu", "Cu", "Cu", "Cu", "Cu", "Cu", "Cu", "Cu", "Cu", "Cu", "Cu", "Cu", "Cu", "Cu", "Cu", "Cu", "Cu", "Cu", "Cu", "Cu", "Cu", "Cu", "Cu", "Cu", "Cu", "Cu", "Cu", "Cu", "Cu", "Cu", "Cu", "Cu", "Cu", "Cu", "Cu", "Cu", "Cu", "Cu", "Cu", "Cu", "Cu", "Cu", "Cu", "Cu", "Cu", "Cu", "Cu", "Cu", "Cu", "Cu", "Cu", "Cu", "Cu", "Cu", "Cu", "Cu", "Cu", "Cu", "Cu", "Cu", "Cu", "Cu", "Cu", "Cu", "Cu", "Cu", "Cu", "Cu", "Cu", "Cu", "Cu", "Cu", "Cu", "Cu", "Cu", "Cu", "Cu", "Cu", "Cu", "Cu", "Cu"], "cell": [[10.7304, 0.0, 0.0], [0.0, 10.7304, 0.0], [0.0, 0.0, 10.7304]], "positions": [[0.0, 0.0, 0.0], [0.0, 1.7884, 1.7884], [1.7884, 0.0, 1.7884], [1.7884, 1.7884, 0.0], [0.0, 0.0, 3.5768], [0.0, 1.7884, 5.3652], [1.7884, 0.0, 5.3652], [1.7884, 1.7884, 3.5768], [0.0, 0.0, 7.1536], [0.0, 1.7884, 8.942], [1.7884, 0.0, 8.942], [1.7884, 1.7884, 7.1536], [0.0, 3.5768, 0.0], [0.0, 5.3652, 1.7884], [1.7884, 3.5768, 1.7884], [1.7884, 5.3652, 0.0], [0.0, 3.5768, 3.5768], [0.0, 5.3652, 5.3652], [1.7884, 3.5768, 5.3652], [1.7884, 5.3652, 3.5768], [0.0, 3.5768, 7.1536], [0.0, 5.3652, 8.942], [1.7884, 3.5768, 8.942], [1.7884, 5.3652, 7.1536], [0.0, 7.1536, 0.0], [0.0, 8.942, 1.7884], [1.7884, 7.1536, 1.7884], [1.7884, 8.942, 0.0], [0.0, 7.1536, 3.5768], [0.0, 8.942, 5.3652], [1.7884, 7.1536, 5.3652], [1.7884, 8.942, 3.5768], [0.0, 7.1536, 7.1536], [0.0, 8.942, 8.942], [1.7884, 7.1536, 8.942], [1.7884, 8.942, 7.1536], [3.5768, 0.0, 0.0], [3.5768, 1.7884, 1.7884], [5.3652, 0.0, 1.7884], [5.3652, 1.7884, 0.0], [3.5768, 0.0, 3.5768], [3.5768, 1.7884, 5.3652], [5.3652, 0.0, 5.3652], [5.3652, 1.7884, 3.5768], [3.5768, 0.0, 7.1536], [3.5768, 1.7884, 8.942], [5.3652, 0.0, 8.942], [5.3652, 1.7884, 7.1536], [3.5768, 3.5768, 0.0], [3.5768, 5.3652, 1.7884], [5.3652, 3.5768, 1.7884], [5.3652, 5.3652, 0.0], [3.5768, 3.5768, 3.5768], [3.5768, 5.3652, 5.3652], [5.3652, 3.5768, 5.3652], [5.3652, 5.3652, 3.5768], [3.5768, 3.5768, 7.1536], [3.5768, 5.3652, 8.942], [5.3652, 3.5768, 8.942], [5.3652, 5.3652, 7.1536], [3.5768, 7.1536, 0.0], [3.5768, 8.942, 1.7884], [5.3652, 7.1536, 1.7884], [5.3652, 8.942, 0.0], [3.5768, 7.1536, 3.5768], [3.5768, 8.942, 5.3652], [5.3652, 7.1536, 5.3652], [5.3652, 8.942, 3.5768], [3.5768, 7.1536, 7.1536], [3.5768, 8.942, 8.942], [5.3652, 7.1536, 8.942], [5.3652, 8.942, 7.1536], [7.1536, 0.0, 0.0], [7.1536, 1.7884, 1.7884], [8.942, 0.0, 1.7884], [8.942, 1.7884, 0.0], [7.1536, 0.0, 3.5768], [7.1536, 1.7884, 5.3652], [8.942, 0.0, 5.3652], [8.942, 1.7884, 3.5768], [7.1536, 0.0, 7.1536], [7.1536, 1.7884, 8.942], [8.942, 0.0, 8.942], [8.942, 1.7884, 7.1536], [7.1536, 3.5768, 0.0], [7.1536, 5.3652, 1.7884], [8.942, 3.5768, 1.7884], [8.942, 5.3652, 0.0], [7.1536, 3.5768, 3.5768], [7.1536, 5.3652, 5.3652], [8.942, 3.5768, 5.3652], [8.942, 5.3652, 3.5768], [7.1536, 3.5768, 7.1536], [7.1536, 5.3652, 8.942], [8.942, 3.5768, 8.942], [8.942, 5.3652, 7.1536], [7.1536, 7.1536, 0.0], [7.1536, 8.942, 1.7884], [8.942, 7.1536, 1.7884], [8.942, 8.942, 0.0], [7.1536, 7.1536, 3.5768], [7.1536, 8.942, 5.3652], [8.942, 7.1536, 5.3652], [8.942, 8.942, 3.5768], [7.1536, 7.1536, 7.1536], [7.1536, 8.942, 8.942], [8.942, 7.1536, 8.942], [8.942, 8.942, 7.1536]]}, "relaxed_by_dft_angstrom": {"symbols": ["Cu", "Cu", "Cu", "Cu", "Cu", "Cu", "Cu", "Cu", "Cu", "Cu", "Cu", "Cu", "Cu", "Cu", "Cu", "Cu", "Cu", "Cu", "Cu", "Cu", "Cu", "Cu", "Cu", "Cu", "Cu", "Cu", "Cu", "Cu", "Cu", "Cu", "Cu", "Cu", "Cu", "Cu", "Cu", "Cu", "Cu", "Cu", "Cu", "Cu", "Cu", "Cu", "Cu", "Cu", "Cu", "Cu", "Cu", "Cu", "Cu", "Cu", "Cu", "Cu", "Cu", "Cu", "Cu", "Cu", "Cu", "Cu", "Cu", "Cu", "Cu", "Cu", "Cu", "Cu", "Cu", "Cu", "Cu", "Cu", "Cu", "Cu", "Cu", "Cu", "Cu", "Cu", "Cu", "Cu", "Cu", "Cu", "Cu", "Cu", "Cu", "Cu", "Cu", "Cu", "Cu", "Cu", "Cu", "Cu", "Cu", "Cu", "Cu", "Cu", "Cu", "Cu", "Cu", "Cu", "Cu", "Cu", "Cu", "Cu", "Cu", "Cu", "Cu", "Cu", "Cu", "Cu", "Cu", "Cu"], "cell": [[10.7304, 0.0, 0.0], [0.0, 10.7304, 0.0], [0.0, 0.0, 10.7304]], "positions": [[-0.0, -0.0, -0.0], [-0.0, 1.7884, 1.7884], [1.7884, -0.0, 1.7884], [1.7884, 1.7884, -0.0], [-0.0, -0.0, 3.5768], [-0.0, 1.7884, 5.3652], [1.7884, -0.0, 5.3652], [1.7884, 1.7884, 3.5768], [-0.0, -0.0, 7.1536], [-0.0, 1.7884, 8.942], [1.7884, -0.0, 8.942], [1.7884, 1.7884, 7.1536], [-0.0, 3.5768, -0.0], [-0.0, 5.3652, 1.7884], [1.7884, 3.5768, 1.7884], [1.7884, 5.3652, -0.0], [-0.0, 3.5768, 3.5768], [-0.0, 5.3652, 5.3652], [1.7884, 3.5768, 5.3652], [1.7884, 5.3652, 3.5768], [-0.0, 3.5768, 7.1536], [-0.0, 5.3652, 8.942], [1.7884, 3.5768, 8.942], [1.7884, 5.3652, 7.1536], [-0.0, 7.1536, -0.0], [-0.0, 8.942, 1.7884], [1.7884, 7.1536, 1.7884], [1.7884, 8.942, -0.0], [-0.0, 7.1536, 3.5768], [-0.0, 8.942, 5.3652], [1.7884, 7.1536, 5.3652], [1.7884, 8.942, 3.5768], [-0.0, 7.1536, 7.1536], [-0.0, 8.942, 8.942], [1.7884, 7.1536, 8.942], [1.7884, 8.942, 7.1536], [3.5768, -0.0, -0.0], [3.5768, 1.7884, 1.7884], [5.3652, -0.0, 1.7884], [5.3652, 1.7884, -0.0], [3.5768, -0.0, 3.5768], [3.5768, 1.7884, 5.3652], [5.3652, -0.0, 5.3652], [5.3652, 1.7884, 3.5768], [3.5768, -0.0, 7.1536], [3.5768, 1.7884, 8.942], [5.3652, -0.0, 8.942], [5.3652, 1.7884, 7.1536], [3.5768, 3.5768, -0.0], [3.5768, 5.3652, 1.7884], [5.3652, 3.5768, 1.7884], [5.3652, 5.3652, -0.0], [3.5768, 3.5768, 3.5768], [3.5768, 5.3652, 5.3652], [5.3652, 3.5768, 5.3652], [5.3652, 5.3652, 3.5768], [3.5768, 3.5768, 7.1536], [3.5768, 5.3652, 8.942], [5.3652, 3.5768, 8.942], [5.3652, 5.3652, 7.1536], [3.5768, 7.1536, -0.0], [3.5768, 8.942, 1.7884], [5.3652, 7.1536, 1.7884], [5.3652, 8.942, -0.0], [3.5768, 7.1536, 3.5768], [3.5768, 8.942, 5.3652], [5.3652, 7.1536, 5.3652], [5.3652, 8.942, 3.5768], [3.5768, 7.1536, 7.1536], [3.5768, 8.942, 8.942], [5.3652, 7.1536, 8.942], [5.3652, 8.942, 7.1536], [7.1536, -0.0, -0.0], [7.1536, 1.7884, 1.7884], [8.942, -0.0, 1.7884], [8.942, 1.7884, -0.0], [7.1536, -0.0, 3.5768], [7.1536, 1.7884, 5.3652], [8.942, -0.0, 5.3652], [8.942, 1.7884, 3.5768], [7.1536, -0.0, 7.1536], [7.1536, 1.7884, 8.942], [8.942, -0.0, 8.942], [8.942, 1.7884, 7.1536], [7.1536, 3.5768, -0.0], [7.1536, 5.3652, 1.7884], [8.942, 3.5768, 1.7884], [8.942, 5.3652, -0.0], [7.1536, 3.5768, 3.5768], [7.1536, 5.3652, 5.3652], [8.942, 3.5768, 5.3652], [8.942, 5.3652, 3.5768], [7.1536, 3.5768, 7.1536], [7.1536, 5.3652, 8.942], [8.942, 3.5768, 8.942], [8.942, 5.3652, 7.1536], [7.1536, 7.1536, -0.0], [7.1536, 8.942, 1.7884], [8.942, 7.1536, 1.7884], [8.942, 8.942, -0.0], [7.1536, 7.1536, 3.5768], [7.1536, 8.942, 5.3652], [8.942, 7.1536, 5.3652], [8.942, 8.942, 3.5768], [7.1536, 7.1536, 7.1536], [7.1536, 8.942, 8.942], [8.942, 7.1536, 8.942], [8.942, 8.942, 7.1536]]}}, {"cell": "grain with one Mo", "site": "in place of one Cu, 12 neighbours at 2.57 Å and the next at 3.58", "energy_from_the_grain_eV": 0.0, "dft_version": "0.2.0", "k_mesh": [6, 6, 6], "energy_eV": -714507.8371583314, "stress_GPa": [[-0.7674, -0.0, -0.0], [-0.0, -0.7674, -0.0], [-0.0, -0.0, -0.7674]], "total_site_moment_bohr_magnetons": -0.0, "start_made_by": "relaxation in the learned potential PET-OMat", "start_angstrom": {"symbols": ["Mo", "Cu", "Cu", "Cu", "Cu", "Cu", "Cu", "Cu", "Cu", "Cu", "Cu", "Cu", "Cu", "Cu", "Cu", "Cu", "Cu", "Cu", "Cu", "Cu", "Cu", "Cu", "Cu", "Cu", "Cu", "Cu", "Cu", "Cu", "Cu", "Cu", "Cu", "Cu", "Cu", "Cu", "Cu", "Cu", "Cu", "Cu", "Cu", "Cu", "Cu", "Cu", "Cu", "Cu", "Cu", "Cu", "Cu", "Cu", "Cu", "Cu", "Cu", "Cu", "Cu", "Cu", "Cu", "Cu", "Cu", "Cu", "Cu", "Cu", "Cu", "Cu", "Cu", "Cu", "Cu", "Cu", "Cu", "Cu", "Cu", "Cu", "Cu", "Cu", "Cu", "Cu", "Cu", "Cu", "Cu", "Cu", "Cu", "Cu", "Cu", "Cu", "Cu", "Cu", "Cu", "Cu", "Cu", "Cu", "Cu", "Cu", "Cu", "Cu", "Cu", "Cu", "Cu", "Cu", "Cu", "Cu", "Cu", "Cu", "Cu", "Cu", "Cu", "Cu", "Cu", "Cu", "Cu", "Cu"], "cell": [[10.7304, 0.0, 0.0], [0.0, 10.7304, 0.0], [0.0, 0.0, 10.7304]], "positions": [[0.001142, 0.002503, 0.005775], [0.001142, 1.817735, 1.821006], [1.816373, 0.002503, 1.821006], [1.816373, 1.817735, 0.005775], [0.001142, 0.002503, 3.58434], [0.001142, 1.791937, 5.370975], [1.790575, 0.002503, 5.370975], [1.796227, 1.797589, 3.592502], [0.001142, 0.002503, 7.15761], [0.001142, 1.817735, 8.920944], [1.816373, 0.002503, 8.920944], [1.796227, 1.797589, 7.149448], [0.001142, 3.581068, 0.005775], [0.001142, 5.367703, 1.795209], [1.796227, 3.58923, 1.800861], [1.790575, 5.367703, 0.005775], [0.001142, 3.590931, 3.594203], [0.001142, 5.367703, 5.370975], [1.792466, 3.583147, 5.370975], [1.792466, 5.367703, 3.586419], [0.001142, 3.590931, 7.147747], [0.001142, 5.367703, 8.946741], [1.796227, 3.58923, 8.941089], [1.792466, 5.367703, 7.155531], [0.001142, 7.154338, 0.005775], [0.001142, 8.917672, 1.821006], [1.796227, 7.146177, 1.800861], [1.816373, 8.917672, 0.005775], [0.001142, 7.144475, 3.594203], [0.001142, 8.94347, 5.370975], [1.792466, 7.152259, 5.370975], [1.796227, 8.937817, 3.592502], [0.001142, 7.144475, 7.147747], [0.001142, 8.917672, 8.920944], [1.796227, 7.146177, 8.941089], [1.796227, 8.937817, 7.149448], [3.579707, 0.002503, 0.005775], [3.587868, 1.797589, 1.800861], [5.366342, 0.002503, 1.795209], [5.366342, 1.791937, 0.005775], [3.58957, 0.002503, 3.594203], [3.581786, 1.793828, 5.370975], [5.366342, 0.002503, 5.370975], [5.366342, 1.793828, 3.586419], [3.58957, 0.002503, 7.147747], [3.587868, 1.797589, 8.941089], [5.366342, 0.002503, 8.946741], [5.366342, 1.793828, 7.155531], [3.58957, 3.590931, 0.005775], [3.581786, 5.367703, 1.7971], [5.366342, 3.583147, 1.7971], [5.366342, 5.367703, 0.005775], [3.581874, 3.583236, 3.586507], [3.58062, 5.367703, 5.370975], [5.366342, 3.581981, 5.370975], [5.366342, 5.367703, 3.585253], [3.581874, 3.583236, 7.155443], [3.581786, 5.367703, 8.94485], [5.366342, 3.583147, 8.94485], [5.366342, 5.367703, 7.156697], [3.58957, 7.144475, 0.005775], [3.587868, 8.937817, 1.800861], [5.366342, 7.152259, 1.7971], [5.366342, 8.94347, 0.005775], [3.581874, 7.152171, 3.586507], [3.581786, 8.941578, 5.370975], [5.366342, 7.153425, 5.370975], [5.366342, 8.941578, 3.586419], [3.581874, 7.152171, 7.155443], [3.587868, 8.937817, 8.941089], [5.366342, 7.152259, 8.94485], [5.366342, 8.941578, 7.155531], [7.152977, 0.002503, 0.005775], [7.144815, 1.797589, 1.800861], [8.91631, 0.002503, 1.821006], [8.91631, 1.817735, 0.005775], [7.143114, 0.002503, 3.594203], [7.150897, 1.793828, 5.370975], [8.942108, 0.002503, 5.370975], [8.936456, 1.797589, 3.592502], [7.143114, 0.002503, 7.147747], [7.144815, 1.797589, 8.941089], [8.91631, 0.002503, 8.920944], [8.936456, 1.797589, 7.149448], [7.143114, 3.590931, 0.005775], [7.150897, 5.367703, 1.7971], [8.936456, 3.58923, 1.800861], [8.942108, 5.367703, 0.005775], [7.150809, 3.583236, 3.586507], [7.152064, 5.367703, 5.370975], [8.940217, 3.583147, 5.370975], [8.940217, 5.367703, 3.586419], [7.150809, 3.583236, 7.155443], [7.150897, 5.367703, 8.94485], [8.936456, 3.58923, 8.941089], [8.940217, 5.367703, 7.155531], [7.143114, 7.144475, 0.005775], [7.144815, 8.937817, 1.800861], [8.936456, 7.146177, 1.800861], [8.91631, 8.917672, 0.005775], [7.150809, 7.152171, 3.586507], [7.150897, 8.941578, 5.370975], [8.940217, 7.152259, 5.370975], [8.936456, 8.937817, 3.592502], [7.150809, 7.152171, 7.155443], [7.144815, 8.937817, 8.941089], [8.936456, 7.146177, 8.941089], [8.936456, 8.937817, 7.149448]]}, "relaxed_by_dft_angstrom": {"symbols": ["Mo", "Cu", "Cu", "Cu", "Cu", "Cu", "Cu", "Cu", "Cu", "Cu", "Cu", "Cu", "Cu", "Cu", "Cu", "Cu", "Cu", "Cu", "Cu", "Cu", "Cu", "Cu", "Cu", "Cu", "Cu", "Cu", "Cu", "Cu", "Cu", "Cu", "Cu", "Cu", "Cu", "Cu", "Cu", "Cu", "Cu", "Cu", "Cu", "Cu", "Cu", "Cu", "Cu", "Cu", "Cu", "Cu", "Cu", "Cu", "Cu", "Cu", "Cu", "Cu", "Cu", "Cu", "Cu", "Cu", "Cu", "Cu", "Cu", "Cu", "Cu", "Cu", "Cu", "Cu", "Cu", "Cu", "Cu", "Cu", "Cu", "Cu", "Cu", "Cu", "Cu", "Cu", "Cu", "Cu", "Cu", "Cu", "Cu", "Cu", "Cu", "Cu", "Cu", "Cu", "Cu", "Cu", "Cu", "Cu", "Cu", "Cu", "Cu", "Cu", "Cu", "Cu", "Cu", "Cu", "Cu", "Cu", "Cu", "Cu", "Cu", "Cu", "Cu", "Cu", "Cu", "Cu", "Cu", "Cu"], "cell": [[10.7304, 0.0, 0.0], [0.0, 10.7304, 0.0], [0.0, 0.0, 10.7304]], "positions": [[0.001142, 0.002503, 0.005775], [0.001142, 1.822072, 1.825344], [1.82071, 0.002503, 1.825344], [1.82071, 1.822072, 0.005775], [0.001142, 0.002503, 3.582871], [0.001142, 1.791658, 5.370975], [1.790296, 0.002503, 5.370975], [1.79539, 1.796752, 3.591691], [0.001142, 0.002503, 7.159079], [0.001142, 1.822072, 8.916606], [1.82071, 0.002503, 8.916606], [1.79539, 1.796752, 7.150259], [0.001142, 3.579599, 0.005775], [0.001142, 5.367703, 1.79493], [1.79539, 3.588419, 1.800024], [1.790296, 5.367703, 0.005775], [0.001142, 3.592343, 3.595615], [0.001142, 5.367703, 5.370975], [1.792955, 3.582413, 5.370975], [1.792955, 5.367703, 3.585685], [0.001142, 3.592343, 7.146335], [0.001142, 5.367703, 8.94702], [1.79539, 3.588419, 8.941926], [1.792955, 5.367703, 7.156265], [0.001142, 7.155807, 0.005775], [0.001142, 8.913334, 1.825344], [1.79539, 7.146987, 1.800024], [1.82071, 8.913334, 0.005775], [0.001142, 7.143063, 3.595615], [0.001142, 8.943748, 5.370975], [1.792955, 7.152993, 5.370975], [1.79539, 8.938655, 3.591691], [0.001142, 7.143063, 7.146335], [0.001142, 8.913334, 8.916606], [1.79539, 7.146987, 8.941926], [1.79539, 8.938655, 7.150259], [3.578238, 0.002503, 0.005775], [3.587058, 1.796752, 1.800024], [5.366342, 0.002503, 1.79493], [5.366342, 1.791658, 0.005775], [3.590982, 0.002503, 3.595615], [3.581051, 1.794316, 5.370975], [5.366342, 0.002503, 5.370975], [5.366342, 1.794316, 3.585685], [3.590982, 0.002503, 7.146335], [3.587058, 1.796752, 8.941926], [5.366342, 0.002503, 8.94702], [5.366342, 1.794316, 7.156265], [3.590982, 3.592343, 0.005775], [3.581051, 5.367703, 1.797588], [5.366342, 3.582413, 1.797588], [5.366342, 5.367703, 0.005775], [3.580735, 3.582096, 3.585368], [3.580524, 5.367703, 5.370975], [5.366342, 3.581886, 5.370975], [5.366342, 5.367703, 3.585158], [3.580735, 3.582096, 7.156582], [3.581051, 5.367703, 8.944362], [5.366342, 3.582413, 8.944362], [5.366342, 5.367703, 7.156792], [3.590982, 7.143063, 0.005775], [3.587058, 8.938655, 1.800024], [5.366342, 7.152993, 1.797588], [5.366342, 8.943748, 0.005775], [3.580735, 7.15331, 3.585368], [3.581051, 8.94109, 5.370975], [5.366342, 7.153521, 5.370975], [5.366342, 8.94109, 3.585685], [3.580735, 7.15331, 7.156582], [3.587058, 8.938655, 8.941926], [5.366342, 7.152993, 8.944362], [5.366342, 8.94109, 7.156265], [7.154446, 0.002503, 0.005775], [7.145625, 1.796752, 1.800024], [8.911973, 0.002503, 1.825344], [8.911973, 1.822072, 0.005775], [7.141702, 0.002503, 3.595615], [7.151632, 1.794316, 5.370975], [8.942387, 0.002503, 5.370975], [8.937293, 1.796752, 3.591691], [7.141702, 0.002503, 7.146335], [7.145625, 1.796752, 8.941926], [8.911973, 0.002503, 8.916606], [8.937293, 1.796752, 7.150259], [7.141702, 3.592343, 0.005775], [7.151632, 5.367703, 1.797588], [8.937293, 3.588419, 1.800024], [8.942387, 5.367703, 0.005775], [7.151948, 3.582096, 3.585368], [7.152159, 5.367703, 5.370975], [8.939729, 3.582413, 5.370975], [8.939729, 5.367703, 3.585685], [7.151948, 3.582096, 7.156582], [7.151632, 5.367703, 8.944362], [8.937293, 3.588419, 8.941926], [8.939729, 5.367703, 7.156265], [7.141702, 7.143063, 0.005775], [7.145625, 8.938655, 1.800024], [8.937293, 7.146987, 1.800024], [8.911973, 8.913334, 0.005775], [7.151948, 7.15331, 3.585368], [7.151632, 8.94109, 5.370975], [8.939729, 7.152993, 5.370975], [8.937293, 8.938655, 3.591691], [7.151948, 7.15331, 7.156582], [7.145625, 8.938655, 8.941926], [8.937293, 7.146987, 8.941926], [8.937293, 8.938655, 7.150259]]}}, {"cell": "close-packed stack, pure, with no fault", "dft_version": "0.2.0", "k_mesh": [17, 17, 6], "energy_eV": -159149.63501118048, "stress_GPa": [[0.0188, -0.0, 0.0], [-0.0, 0.0188, -0.0], [0.0, -0.0, -0.026]], "total_site_moment_bohr_magnetons": 0.0, "start_made_by": "the ideal lattice", "start_angstrom": {"symbols": ["Cu", "Cu", "Cu", "Cu", "Cu", "Cu", "Cu", "Cu", "Cu", "Cu", "Cu", "Cu", "Cu", "Cu", "Cu", "Cu", "Cu", "Cu", "Cu", "Cu", "Cu", "Cu", "Cu", "Cu"], "cell": [[5.058642, -0.0, 0.0], [2.529321, 4.380912, 0.0], [0.0, -0.0, 12.391091]], "positions": [[0.0, 0.0, 0.0], [1.26466, 2.190456, 0.0], [2.529321, -0.0, 0.0], [3.793981, 2.190456, 0.0], [1.26466, 0.730152, 2.065182], [2.529321, 2.920608, 2.065182], [3.793981, 0.730152, 2.065182], [5.058642, 2.920608, 2.065182], [2.529321, 1.460304, 4.130364], [3.793981, 3.65076, 4.130364], [5.058642, 1.460304, 4.130364], [6.323302, 3.65076, 4.130364], [3.793981, 2.190456, 6.195546], [2.529321, -0.0, 6.195546], [1.26466, 2.190456, 6.195546], [0.0, -0.0, 6.195546], [5.058642, 2.920608, 8.260728], [3.793981, 0.730152, 8.260728], [2.529321, 2.920608, 8.260728], [1.26466, 0.730152, 8.260728], [6.323302, 3.65076, 10.32591], [5.058642, 1.460304, 10.32591], [3.793981, 3.65076, 10.32591], [2.529321, 1.460304, 10.32591]]}, "relaxed_by_dft_angstrom": {"symbols": ["Cu", "Cu", "Cu", "Cu", "Cu", "Cu", "Cu", "Cu", "Cu", "Cu", "Cu", "Cu", "Cu", "Cu", "Cu", "Cu", "Cu", "Cu", "Cu", "Cu", "Cu", "Cu", "Cu", "Cu"], "cell": [[5.058642, 0.0, 0.0], [2.529321, 4.380912, 0.0], [0.0, 0.0, 12.391091]], "positions": [[-0.0, -0.0, 0.0], [1.26466, 2.190456, 0.0], [2.529321, -0.0, 0.0], [3.793981, 2.190456, 0.0], [1.26466, 0.730152, 2.065182], [2.529321, 2.920608, 2.065182], [3.793981, 0.730152, 2.065182], [5.058642, 2.920608, 2.065182], [2.529321, 1.460304, 4.130364], [3.793981, 3.65076, 4.130364], [5.058642, 1.460304, 4.130364], [6.323302, 3.65076, 4.130364], [3.793981, 2.190456, 6.195546], [2.529321, -0.0, 6.195546], [1.26466, 2.190456, 6.195546], [-0.0, -0.0, 6.195546], [5.058642, 2.920608, 8.260728], [3.793981, 0.730152, 8.260728], [2.529321, 2.920608, 8.260728], [1.26466, 0.730152, 8.260728], [6.323302, 3.65076, 10.32591], [5.058642, 1.460304, 10.32591], [3.793981, 3.65076, 10.32591], [2.529321, 1.460304, 10.32591]]}}, {"cell": "close-packed stack, pure, with a fault", "dft_version": "0.2.0", "k_mesh": [17, 17, 6], "energy_eV": -159149.56436518327, "stress_GPa": [[0.0863, -0.001, 0.0045], [-0.001, 0.0851, -0.0026], [0.0045, -0.0026, -0.3107]], "total_site_moment_bohr_magnetons": 0.0, "start_made_by": "the ideal lattice", "start_angstrom": {"symbols": ["Cu", "Cu", "Cu", "Cu", "Cu", "Cu", "Cu", "Cu", "Cu", "Cu", "Cu", "Cu", "Cu", "Cu", "Cu", "Cu", "Cu", "Cu", "Cu", "Cu", "Cu", "Cu", "Cu", "Cu"], "cell": [[5.058642, -0.0, 0.0], [2.529321, 4.380912, 0.0], [-1.26466, 0.730152, 12.391091]], "positions": [[0.0, 0.0, 0.0], [1.26466, 2.190456, 0.0], [2.529321, -0.0, 0.0], [3.793981, 2.190456, 0.0], [1.26466, 0.730152, 2.065182], [2.529321, 2.920608, 2.065182], [3.793981, 0.730152, 2.065182], [5.058642, 2.920608, 2.065182], [2.529321, 1.460304, 4.130364], [3.793981, 3.65076, 4.130364], [5.058642, 1.460304, 4.130364], [6.323302, 3.65076, 4.130364], [3.793981, 2.190456, 6.195546], [5.058642, 4.380912, 6.195546], [1.26466, 2.190456, 6.195546], [2.529321, 4.380912, 6.195546], [5.058642, 2.920608, 8.260728], [3.793981, 0.730152, 8.260728], [2.529321, 2.920608, 8.260728], [1.26466, 0.730152, 8.260728], [1.26466, 3.65076, 10.32591], [0.0, 1.460304, 10.32591], [3.793981, 3.65076, 10.32591], [2.529321, 1.460304, 10.32591]]}, "relaxed_by_dft_angstrom": {"symbols": ["Cu", "Cu", "Cu", "Cu", "Cu", "Cu", "Cu", "Cu", "Cu", "Cu", "Cu", "Cu", "Cu", "Cu", "Cu", "Cu", "Cu", "Cu", "Cu", "Cu", "Cu", "Cu", "Cu", "Cu"], "cell": [[5.058642, 0.0, 0.0], [2.529321, 4.380912, 0.0], [-1.26466, 0.730152, 12.391091]], "positions": [[2.9e-05, -1.7e-05, 0.003569], [1.264689, 2.190439, 0.003569], [2.52935, -1.7e-05, 0.003569], [3.79401, 2.190439, 0.003569], [1.264682, 0.730139, 2.069665], [2.529342, 2.920595, 2.069665], [3.794003, 0.730139, 2.069665], [5.058663, 2.920595, 2.069665], [2.52933, 1.460299, 4.131481], [3.793991, 3.650755, 4.131481], [5.058651, 1.460299, 4.131481], [6.323312, 3.650755, 4.131481], [3.793972, 2.190461, 6.194429], [5.058632, 4.380917, 6.194429], [1.264651, 2.190461, 6.194429], [2.529311, 4.380917, 6.194429], [5.05862, 2.920621, 8.256245], [3.79396, 0.730165, 8.256245], [2.529299, 2.920621, 8.256245], [1.264639, 0.730165, 8.256245], [1.264631, 3.650777, 10.322341], [-2.9e-05, 1.460321, 10.322341], [3.793952, 3.650777, 10.322341], [2.529292, 1.460321, 10.322341]]}}, {"cell": "close-packed stack, one Mo, with no fault", "dft_version": "0.2.0", "k_mesh": [17, 17, 6], "energy_eV": -157483.82908372147, "stress_GPa": [[-0.88, 0.0, 0.0], [0.0, -0.88, -0.0], [0.0, -0.0, -0.4108]], "total_site_moment_bohr_magnetons": 1.88, "start_made_by": "the ideal lattice", "start_angstrom": {"symbols": ["Mo", "Cu", "Cu", "Cu", "Cu", "Cu", "Cu", "Cu", "Cu", "Cu", "Cu", "Cu", "Cu", "Cu", "Cu", "Cu", "Cu", "Cu", "Cu", "Cu", "Cu", "Cu", "Cu", "Cu"], "cell": [[5.092583, 0.0, -0.0], [2.546292, 4.410306, -0.0], [0.0, 0.0, 12.47423]], "positions": [[0.0, 0.0, 0.0], [1.273146, 2.205153, -0.0], [2.546292, 0.0, -0.0], [3.819437, 2.205153, -0.0], [1.273146, 0.735051, 2.079038], [2.546292, 2.940204, 2.079038], [3.819437, 0.735051, 2.079038], [5.092583, 2.940204, 2.079038], [2.546292, 1.470102, 4.158077], [3.819437, 3.675255, 4.158077], [5.092583, 1.470102, 4.158077], [6.365729, 3.675255, 4.158077], [3.819437, 2.205153, 6.237115], [2.546292, 0.0, 6.237115], [1.273146, 2.205153, 6.237115], [-0.0, 0.0, 6.237115], [5.092583, 2.940204, 8.316153], [3.819437, 0.735051, 8.316153], [2.546292, 2.940204, 8.316153], [1.273146, 0.735051, 8.316153], [6.365729, 3.675255, 10.395192], [5.092583, 1.470102, 10.395192], [3.819437, 3.675255, 10.395192], [2.546292, 1.470102, 10.395192]]}, "relaxed_by_dft_angstrom": {"symbols": ["Mo", "Cu", "Cu", "Cu", "Cu", "Cu", "Cu", "Cu", "Cu", "Cu", "Cu", "Cu", "Cu", "Cu", "Cu", "Cu", "Cu", "Cu", "Cu", "Cu", "Cu", "Cu", "Cu", "Cu"], "cell": [[5.092583, 0.0, 0.0], [2.546292, 4.410306, 0.0], [0.0, 0.0, 12.47423]], "positions": [[-0.0, -0.0, -0.0], [1.273146, 2.205153, -0.0], [2.546291, -0.0, -0.0], [3.819437, 2.205153, -0.0], [1.285654, 0.742273, 2.138081], [2.546292, 2.925761, 2.138081], [3.806929, 0.742273, 2.138081], [5.092583, 2.940204, 2.076611], [2.546292, 1.470102, 4.20347], [3.824831, 3.672141, 4.174771], [5.092583, 1.47633, 4.174771], [6.360336, 3.672141, 4.174771], [3.819437, 2.205153, 6.237115], [2.546291, -0.0, 6.237115], [1.273146, 2.205153, 6.237115], [-0.0, -0.0, 6.237115], [5.092583, 2.940204, 8.27076], [3.814044, 0.738165, 8.299459], [2.546292, 2.933976, 8.299459], [1.278539, 0.738165, 8.299459], [6.353221, 3.668033, 10.336149], [5.092583, 1.484545, 10.336149], [3.831946, 3.668033, 10.336149], [2.546292, 1.470102, 10.397619]]}}, {"cell": "close-packed stack, one Mo in layer 1 from a fault", "dft_version": "0.2.0", "k_mesh": [17, 17, 6], "energy_eV": -157483.76199119157, "stress_GPa": [[-0.8093, 0.0083, -0.207], [0.0083, -0.7997, 0.1195], [-0.207, 0.1195, -0.2997]], "total_site_moment_bohr_magnetons": 1.59, "start_made_by": "the ideal lattice", "start_angstrom": {"symbols": ["Mo", "Cu", "Cu", "Cu", "Cu", "Cu", "Cu", "Cu", "Cu", "Cu", "Cu", "Cu", "Cu", "Cu", "Cu", "Cu", "Cu", "Cu", "Cu", "Cu", "Cu", "Cu", "Cu", "Cu"], "cell": [[5.092583, 0.0, -0.0], [2.546292, 4.410306, -0.0], [-1.273146, 0.735051, 12.47423]], "positions": [[0.0, 0.0, 0.0], [1.273146, 2.205153, -0.0], [2.546292, 0.0, -0.0], [3.819437, 2.205153, -0.0], [1.273146, 0.735051, 2.079038], [2.546292, 2.940204, 2.079038], [3.819437, 0.735051, 2.079038], [5.092583, 2.940204, 2.079038], [2.546292, 1.470102, 4.158077], [3.819437, 3.675255, 4.158077], [5.092583, 1.470102, 4.158077], [6.365729, 3.675255, 4.158077], [3.819437, 2.205153, 6.237115], [5.092583, 4.410306, 6.237115], [1.273146, 2.205153, 6.237115], [2.546292, 4.410306, 6.237115], [5.092583, 2.940204, 8.316153], [3.819437, 0.735051, 8.316153], [2.546292, 2.940204, 8.316153], [1.273146, 0.735051, 8.316153], [1.273146, 3.675255, 10.395192], [0.0, 1.470102, 10.395192], [3.819437, 3.675255, 10.395192], [2.546292, 1.470102, 10.395192]]}, "relaxed_by_dft_angstrom": {"symbols": ["Mo", "Cu", "Cu", "Cu", "Cu", "Cu", "Cu", "Cu", "Cu", "Cu", "Cu", "Cu", "Cu", "Cu", "Cu", "Cu", "Cu", "Cu", "Cu", "Cu", "Cu", "Cu", "Cu", "Cu"], "cell": [[5.092583, 0.0, 0.0], [2.546292, 4.410306, 0.0], [-1.273146, 0.735051, 12.47423]], "positions": [[-0.001201, 0.000693, 0.000841], [1.290409, 2.195186, 0.001275], [2.545527, 0.019729, 0.003979], [3.80197, 2.19595, 0.003979], [1.284287, 0.742469, 2.142068], [2.545438, 2.926847, 2.142068], [3.804949, 0.743416, 2.145131], [5.091668, 2.940732, 2.06327], [2.543383, 1.471782, 4.21109], [3.825438, 3.671791, 4.177608], [5.092618, 1.47936, 4.170841], [6.357729, 3.670596, 4.170841], [3.823781, 2.204232, 6.238831], [5.095553, 4.407005, 6.238831], [1.267878, 2.208195, 6.238594], [2.543005, 4.412204, 6.227681], [5.088659, 2.94247, 8.292426], [3.820818, 0.734253, 8.29702], [2.550328, 2.941314, 8.282978], [1.274203, 0.731, 8.282978], [1.277021, 3.659882, 10.334791], [0.015251, 1.474433, 10.334791], [3.821583, 3.674016, 10.404356], [2.535873, 1.476117, 10.336033]]}}, {"cell": "close-packed stack, one Mo in layer 2 from a fault", "dft_version": "0.2.0", "k_mesh": [17, 17, 6], "energy_eV": -157483.75982209735, "stress_GPa": [[-0.9479, 0.0025, -0.1623], [0.0025, -0.945, 0.0937], [-0.1623, 0.0937, -0.318]], "total_site_moment_bohr_magnetons": 1.84, "start_made_by": "the ideal lattice", "start_angstrom": {"symbols": ["Cu", "Cu", "Cu", "Cu", "Mo", "Cu", "Cu", "Cu", "Cu", "Cu", "Cu", "Cu", "Cu", "Cu", "Cu", "Cu", "Cu", "Cu", "Cu", "Cu", "Cu", "Cu", "Cu", "Cu"], "cell": [[5.092583, 0.0, -0.0], [2.546292, 4.410306, -0.0], [-1.273146, 0.735051, 12.47423]], "positions": [[0.0, 0.0, 0.0], [1.273146, 2.205153, -0.0], [2.546292, 0.0, -0.0], [3.819437, 2.205153, -0.0], [1.273146, 0.735051, 2.079038], [2.546292, 2.940204, 2.079038], [3.819437, 0.735051, 2.079038], [5.092583, 2.940204, 2.079038], [2.546292, 1.470102, 4.158077], [3.819437, 3.675255, 4.158077], [5.092583, 1.470102, 4.158077], [6.365729, 3.675255, 4.158077], [3.819437, 2.205153, 6.237115], [5.092583, 4.410306, 6.237115], [1.273146, 2.205153, 6.237115], [2.546292, 4.410306, 6.237115], [5.092583, 2.940204, 8.316153], [3.819437, 0.735051, 8.316153], [2.546292, 2.940204, 8.316153], [1.273146, 0.735051, 8.316153], [1.273146, 3.675255, 10.395192], [0.0, 1.470102, 10.395192], [3.819437, 3.675255, 10.395192], [2.546292, 1.470102, 10.395192]]}, "relaxed_by_dft_angstrom": {"symbols": ["Cu", "Cu", "Cu", "Cu", "Mo", "Cu", "Cu", "Cu", "Cu", "Cu", "Cu", "Cu", "Cu", "Cu", "Cu", "Cu", "Cu", "Cu", "Cu", "Cu", "Cu", "Cu", "Cu", "Cu"], "cell": [[5.092583, 0.0, 0.0], [2.546292, 4.410306, 0.0], [-1.273146, 0.735051, 12.47423]], "positions": [[-0.015281, -0.004776, -0.050913], [1.269641, 2.220775, -0.050913], [2.556618, -0.005962, -0.054734], [3.818984, 2.205415, -0.00251], [1.272958, 0.735159, 2.082919], [2.546957, 2.93982, 2.081493], [3.819125, 0.736204, 2.08175], [5.091429, 2.939898, 2.08175], [2.561459, 1.47553, 4.217142], [3.822321, 3.659406, 4.217142], [5.080672, 1.476979, 4.219819], [6.365355, 3.675471, 4.155392], [3.818488, 2.205701, 6.284193], [5.098469, 4.406908, 6.260969], [1.275223, 2.211604, 6.247777], [2.541744, 4.405282, 6.247777], [5.097601, 2.936643, 8.313648], [3.82503, 0.732486, 8.313648], [2.542163, 2.942587, 8.31484], [1.26935, 0.737243, 8.305978], [1.275849, 3.673694, 10.370712], [-0.000378, 1.47032, 10.378051], [3.815748, 3.672721, 10.363186], [2.546641, 1.474564, 10.363186]]}}, {"cell": "close-packed stack, one Mo in layer 3 from a fault", "dft_version": "0.2.0", "k_mesh": [17, 17, 6], "energy_eV": -157483.76798752465, "stress_GPa": [[-0.9243, -0.0068, -0.1724], [-0.0068, -0.9322, 0.0995], [-0.1724, 0.0995, -0.3048]], "total_site_moment_bohr_magnetons": 1.82, "start_made_by": "the ideal lattice", "start_angstrom": {"symbols": ["Cu", "Cu", "Cu", "Cu", "Cu", "Cu", "Cu", "Cu", "Mo", "Cu", "Cu", "Cu", "Cu", "Cu", "Cu", "Cu", "Cu", "Cu", "Cu", "Cu", "Cu", "Cu", "Cu", "Cu"], "cell": [[5.092583, 0.0, -0.0], [2.546292, 4.410306, -0.0], [-1.273146, 0.735051, 12.47423]], "positions": [[0.0, 0.0, 0.0], [1.273146, 2.205153, -0.0], [2.546292, 0.0, -0.0], [3.819437, 2.205153, -0.0], [1.273146, 0.735051, 2.079038], [2.546292, 2.940204, 2.079038], [3.819437, 0.735051, 2.079038], [5.092583, 2.940204, 2.079038], [2.546292, 1.470102, 4.158077], [3.819437, 3.675255, 4.158077], [5.092583, 1.470102, 4.158077], [6.365729, 3.675255, 4.158077], [3.819437, 2.205153, 6.237115], [5.092583, 4.410306, 6.237115], [1.273146, 2.205153, 6.237115], [2.546292, 4.410306, 6.237115], [5.092583, 2.940204, 8.316153], [3.819437, 0.735051, 8.316153], [2.546292, 2.940204, 8.316153], [1.273146, 0.735051, 8.316153], [1.273146, 3.675255, 10.395192], [0.0, 1.470102, 10.395192], [3.819437, 3.675255, 10.395192], [2.546292, 1.470102, 10.395192]]}, "relaxed_by_dft_angstrom": {"symbols": ["Cu", "Cu", "Cu", "Cu", "Cu", "Cu", "Cu", "Cu", "Mo", "Cu", "Cu", "Cu", "Cu", "Cu", "Cu", "Cu", "Cu", "Cu", "Cu", "Cu", "Cu", "Cu", "Cu", "Cu"], "cell": [[5.092583, 0.0, 0.0], [2.546292, 4.410306, 0.0], [-1.273146, 0.735051, 12.47423]], "positions": [[-0.000108, 6.2e-05, -0.043553], [1.268215, 2.208, -0.018547], [2.545315, -0.00503, -0.009554], [3.823305, 2.208514, -0.009554], [1.25817, 0.729889, 2.026529], [2.543275, 2.955754, 2.026529], [3.830366, 0.728741, 2.023371], [5.092471, 2.940269, 2.084661], [2.546107, 1.470208, 4.15924], [3.819345, 3.675308, 4.158594], [5.092391, 1.470216, 4.158354], [6.365534, 3.675364, 4.158354], [3.834312, 2.210308, 6.293378], [5.095556, 4.394847, 6.293378], [1.261394, 2.211938, 6.295454], [2.545824, 4.410576, 6.233407], [5.091478, 2.940842, 8.35914], [3.825115, 0.731773, 8.337342], [2.548268, 2.946429, 8.323571], [1.268743, 0.730227, 8.323571], [1.27786, 3.669581, 10.39283], [0.00727, 1.468857, 10.39283], [3.815369, 3.677604, 10.39516], [2.54059, 1.473394, 10.387817]]}}], "run_times": ["r²SCAN equation of state in the DFT code (1 atoms): 16 s on 16 vCPUs (Intel Xeon).", "vibrations with the learned potential PET-OMat (108 atoms): 66 s on 16 vCPUs (Intel Xeon).", "search for sites, and vibrations, with the learned potential PET-OMat (108 atoms): 152 s on 16 vCPUs (AMD EPYC).", "r²SCAN relaxation, 3 runs (24 to 108 atoms): 39 to 1,761 s each on 16 vCPUs (AMD EPYC).", "r²SCAN relaxation, 5 runs (24 atoms): 69 to 1,082 s each on 60 vCPUs (AMD EPYC).", "search for states of lower symmetry with the learned potential PET-OMat (24 atoms): 13 s on 16 vCPUs (Intel Xeon)."]}